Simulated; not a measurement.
{"fragment": "cyclo[C(CH2CH3)CHCH(O)CHCHCH]", "formula": "C8H10O", "face": "Mo(111)", "about": "Part of a network of reactions for the thermal atomic layer deposition of Mo on itself. The slab was cut from the crystal at rev-vdW-DF2's lattice (a = 3.149 Å), and is 9.7 Å thick, with its lowest 50% of atoms held. In rev-vdW-DF2 its surface energy is 8% above that of the lowest face that was tried, (110). In rev-vdW-DF2's tests of this slab with Cl, CO and an adatom, a finer k-mesh than the energies' moved an energy of adsorption by up to 0.03 eV (1.5%), a wider cell (where the site was the same) by 0.010 eV (0.6%), and more held layers by 0.06 eV (3.7%), where the percentages are of those energies' mean size.", "method": "Plane-wave PAW DFT. rev-vdW-DF2 made the structures and vibrations, from starts that learned potentials proposed, and r²SCAN+rVV10, optB88-vdW and RPBE are single points on those structures. optB88-vdW is close kin to rev-vdW-DF2, so their agreement shows little, and RPBE has no dispersion, so it binds large fragments too weakly. A star marks what is adsorbed. Each fragment is alone in its cell on a clean face, where a film that grows is crowded and rough. Energies are electronic, with no zero-point energy unless they say so. The slab is Mo84, with its lowest 42 atoms held, in a cell of 1.20 nm² by 27.5 Å, with a dipole correction. Its k-mesh is 2×2 shifted for structures and 3×3 shifted for energies, which are extrapolated from a Gaussian smearing of 0.2 eV. Each energy had a search for lower electronic states. rev-vdW-DF2's also tested for a magnet, and the other methods have spin only where it found one. Free molecules and solids were relaxed in rev-vdW-DF2 too, in cells and meshes of their own, and each method has one cutoff for them and the slab. Atoms count as bonded within 1.22 times the sum of their covalent radii plus 0.1 Å, and hollows of different stacking aren't told apart. Wavenumbers are with the slab held still, so by the reduced mass the stretch of a bond to one of its atoms is too low, by up to about half where that atom is much the lighter.", "search": "The learned potential PET-MAD relaxed 112 starts, which were made by docking it at random sites. It then tried 96 changes to the lowest. Another learned potential relaxed 144 more starts. DFT relaxed 5 of the proposed structures.", "known_errors": ["Against 9 binding energies of H, O and small molecules on Ru, Rh and Ir, derived from measurements, the mean absolute error was 0.33 eV (29% of the mean size) in rev-vdW-DF2, 0.49 (43%) in r²SCAN+rVV10, 0.33 (29%) in optB88-vdW and 0.29 (25%) in RPBE. In rev-vdW-DF2, all of them were too strong. RPBE's error is mostly that of NH₃ and two alkanes, which it binds too weakly or not at all. In rev-vdW-DF2, 7 differences between them of over 0.2 eV (0.61 on average) were 25% off, and 100% had the right sign. So rev-vdW-DF2 missed our pass mark (0.2 eV and 25%, with differences under 50% off and 85% right in sign). Trends between faces are barely tested. No measured case had a halogen, a precursor or a large ligand, or was on Mo or a compound.", "A random 75 early fragments were searched again, about three times as hard and from another seed. In rev-vdW-DF2 that found a state over 0.1 eV lower (3% of a mean formation energy) in 6 of them, by at most 0.8 eV. The larger ones among them had had about 50 to 65 starts on PET-MAD, where later ones have 112."], "first_starts_that_became_something_else_on_PET-MAD": {"cyclo[C(CH2CH3)CHC(O)CHCHCH]* + H*": 21, "CH3CH2C(CH)CHCHCHCHO*": 3, "PhEt* + O*": 2, "CHCHCHC(CH2CH3)CHCHO*": 2, "others": 5}, "formation_energy_eV": {"reaction": "8 CH4(g) + H2O(g) → cyclo[C(CH2CH3)CHCH(O)CHCHCH]* + 12 H2(g)", "rev-vdW-DF2": 5.27, "r²SCAN+rVV10": 5.93, "optB88-vdW": 5.27, "RPBE": 8.51, "range": "3.24 eV, 52% of their mean size (0.66 eV without RPBE)", "signs": "agree"}, "in_rev-vdW-DF2": {"bonded": "C to 2 Mo (×3); C to 1 Mo (×2); O to 2 Mo", "bonds_to_the_slab_Å": {"C8–Mo(s)": [2.44, 2.66], "C9–Mo(s)": [2.18], "C11–Mo(s)": [2.41, 2.61], "C13–Mo(s)": [2.29], "O17–Mo(s)": [2.12, 2.15], "C18–Mo(s)": [2.32, 2.46]}, "own_bonds_Å": {"C1–C5": 1.53, "C5–C8": 1.52, "C8–C9": 1.44, "C9–C11": 1.44, "C11–C13": 1.49, "C13–C15": 1.54, "C15–O17": 1.46, "C8–C18": 1.48, "C15–C18": 1.54}, "bader_charge_e": -1.79, "bader_charges_e": {"C1": 0.03, "C5": 0.06, "C8": -0.17, "C9": -0.21, "C11": -0.22, "C13": -0.29, "C15": 0.46, "O17": -1.08, "C18": -0.33}, "work_function_eV": {"clean": 4.27, "with_it": 3.72}, "d_band_centre_of_the_bonded_atoms_when_clean_eV": -0.15, "largest_move_of_a_slab_atom_Å": 0.16, "wavenumbers_cm-1": "71 88 117 138 169 185 214 245 310 322 346 380 440 465 469 478 573 587 675 700 773 788 815 851 879 914 923 945 971 1014 1035 1060 1111 1126 1161 1213 1233 1235 1250 1274 1299 1325 1354 1380 1390 1440 1445 2690 2713 2782 2830 2944 2960 3008 3011 3023 3037", "poses_and_their_eV_above_it_on_the_structures_mesh": [["C to 2 Mo (×3); C to 1 Mo (×2); O to 2 Mo", 0.0], ["C to 1 Mo (×2); C to 2 Mo (×3); O to 2 Mo", 0.03], ["C to 1 Mo (×2); C to 2 Mo (×3); O to 2 Mo", 0.11], ["C to 1 Mo (×3); C to 2 Mo (×3); O to 2 Mo", 0.2]], "structure_Å": "C1 0.00 0.00 4.06; H2 0.33 -0.95 4.50; H3 -1.08 0.09 4.24; H4 0.50 0.82 4.60; C5 0.33 0.06 2.57; H6 -0.15 -0.83 2.09; H7 1.42 -0.06 2.40; C8 -0.16 1.32 1.89; C9 0.53 2.54 2.21; H10 1.48 2.48 2.75; C11 0.04 3.84 1.80; H12 0.59 4.69 2.21; C13 -1.42 4.04 1.55; H14 -1.76 4.89 2.20; C15 -2.25 2.79 1.90; H16 -2.43 2.83 3.00; O17 -3.57 2.76 1.29; C18 -1.61 1.42 1.59; H19 -2.16 0.64 2.16; Mo(s) -0.82 0.60 -0.58; Mo(s) 1.02 2.46 0.09; Mo(s) 0.05 4.84 -0.60; Mo(s) -2.46 5.41 0.03; Mo(s) -4.16 3.45 -0.66; Mo(s) -3.31 1.06 0.06"}, "run_times": ["a search for a fragment's poses with the learned potential PET-MAD (103 atoms): 858 s on 16 vCPUs (AMD EPYC).", "relaxations with a learned potential, and not DFT (103 atoms): 27 s on one shared H100.", "rev-vdW-DF2 relaxation of a slab, 6 runs (84 to 103 atoms): 71 to 321 s each on 16 vCPUs (AMD EPYC, Intel Xeon).", "rev-vdW-DF2 single point on a slab, with a search for lower electronic states, 3 runs (84 to 103 atoms): 73 to 595 s each on 16 vCPUs (AMD EPYC, Intel Xeon).", "r²SCAN+rVV10 single point on a slab, with a search for lower electronic states, 2 runs (84 to 103 atoms): 220 to 575 s each on 16 vCPUs (AMD EPYC, Intel Xeon).", "optB88-vdW single point on a slab, with a search for lower electronic states, 2 runs (84 to 103 atoms): 70 to 100 s each on 16 vCPUs (AMD EPYC).", "RPBE single point on a slab, with a search for lower electronic states, 2 runs (84 to 103 atoms): 80 to 92 s each on 16 vCPUs (AMD EPYC).", "rev-vdW-DF2 force constants of an adsorbate by finite differences in the DFT code, 4 runs (103 atoms): 715 to 2,806 s each on 16 vCPUs (AMD EPYC, Intel Xeon)."]}